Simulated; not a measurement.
{"formula": "Li4SrCaSi2O8", "space_group": "Pbcm", "property": "orbital make-up of the electronic states", "method": {"name": "r²SCAN, with Löwdin's projections of the states", "program": "our DFT code", "known_error": "In our tests on 61 crystals, our DFT code and VASP agreed within 0.05 eV on a centre and 1 point on a share nine times in ten, but another choice of orbitals often changes a share by 10 to 60% of itself, and typically moves a centre by 0.1 eV, or by 0.3 for an early metal's d and 0.7 for a metal's p."}, "notes": ["Our DFT code projects the states on free atoms' orbitals, made orthogonal by Löwdin's method, and our own script averages over energy, so counts and shares are approximate.", "A shell's centre is the mean energy of the middle 80% of its filled states, over all its element's atoms, and its marks are the means around their 10% and 90% points. Its count includes its share of the bonds, so a formally empty shell has one too.", "What a shell has below the lowest energy that is counted, as in the 2s bands of N, O and F, is left out, so its count can be short.", "Energies are from the valence-band top, and states are counted down to −12 eV. A shell may have gaps between its marks, so its centre is a mean and needn't be a level. Weight in a distant band can pull a mark far out, and the centre too.", "The shares of the highest filled and the lowest empty state are means over any states that are degenerate with them. Those within 0.3 eV can differ, since a flatter band nearby can outweigh that state.", "The empty d shells of Sr and Ca are projected on for the shares, and not for the counts.", "The d shells of Sr and Ca are wide enough to take in part of the neighbours' states, so their weight in the filled states can be too high.", "The remaining notes are on the crystal's structure and ground state.", "The gap in r²SCAN is typically 20 to 30% too narrow, by our tests."], "caution": "Some of these results are doubtful; see the notes after them.", "structure": {"cell": {"a": 4.975, "b": 9.911, "c": 14.031}, "sites": [["Li", "8e", 0.0162, 0.2236, 0.1281], ["Li", "8e", 0.458, 0.5032, 0.628], ["Sr", "4d", 0.4454, 0.7317, 0.25], ["Ca", "4a", 0, 0, 0], ["Si", "4c", 0.5173, 0.25, 0], ["Si", "4d", 0.0255, 0.4753, 0.25], ["O", "4d", 0.0791, 0.3114, 0.25], ["O", "4d", 0.2983, 0.0001, 0.25], ["O", "8e", 0.1661, 0.5448, 0.1555], ["O", "8e", 0.2894, 0.6648, 0.5733], ["O", "8e", 0.3215, 0.1506, 0.0617]], "relaxed_in": "r²SCAN", "starting_structure": "a calculated one from the Materials Project"}, "values": {"filled_shells": {"Si 3p": {"electrons_per_atom": 0.9, "centre_eV": -3.42, "lower_mark_eV": -4.0, "upper_mark_eV": -2.3}, "O 2p": {"electrons_per_atom": 5.3, "centre_eV": -1.83, "lower_mark_eV": -4.2, "upper_mark_eV": -0.4}}, "shares_within_0.3_eV_of_the_valence_band_top_percent": {"O 2p": 97, "Sr 4d": 1, "Ca 3d": 1, "the rest": 2}, "shares_within_0.3_eV_of_the_conduction_band_bottom_percent": {"Ca 3d": 16, "O 2p": 4, "Sr 4d": 3, "the rest": 76}, "shares_of_the_highest_filled_state_percent": {"O 2p": 97, "Sr 4d": 1, "the rest": 2}, "shares_of_the_lowest_empty_state_percent": {"Ca 3d": 14, "Sr 4d": 3, "O 2p": 2, "the rest": 81}}, "ground_state": {"method": "r²SCAN", "program": "our DFT code", "energy_above_hull_meV_per_atom": 0, "magnetic_order": "none"}, "notes_on_the_results": {"notes": ["The rest of the states lies in shells that aren't named, such as most elements' outer s, or in no orbital, as between the atoms. At the conduction-band bottom it is so large that the named shells are a poor description. Most metals' empty p shells aren't projected on, so their neighbours' counts and shares take in part of that weight."]}, "run_times": {"this_property": ["Our DFT code, r²SCAN single point with density of states, 2 runs (64 atoms, 45 k-points, 264-point k-mesh for the density of states): 2.1 to 2.4 min each on 16 vCPUs (AMD EPYC).", "Of these, the runs added for the analysis of the shells (methods run: r²SCAN) used 39 vCPU-minutes.", "Of these, the runs added for the analysis of the band edges (methods run: r²SCAN) used 34 vCPU-minutes.", "A calculation may also rest on runs that weren't added for it."]}}